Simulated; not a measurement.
{"formula": "KUTiO5", "space_group": "C2/c", "property": "relaxed structure and formation energy", "method": {"name": "r²SCAN+U (U = 1 eV on uranium and 1.4 eV on Ti)", "program": "dft", "known_error": "On oxides and halides of Ce and uranium in our tests, it missed measured formation enthalpies by 0.04 eV per atom on average."}, "notes": ["A learned potential took the relaxation's first steps, and DFT finished it. No distortion of lower symmetry was looked for, except any that an order of spins or orbitals brings, so the crystal may be unstable against one.", "The values with spin–orbit coupling rest on a further run, with no atom moved and the spins started along c. All the others leave it out.", "The hull is built from a list of measured and predicted phases of these elements, in the same method. Most of those were relaxed by a learned potential and then loosely by DFT, which in a few left the potential's cell as it was.", "The energies of the metals with a U, and of O₂, F₂ and Cl₂, each have a shift that is fitted to measured formation enthalpies.", "A label such as O1 counts that element's sites, in the structure's order.", "The formation energy is relative to bcc K, uranium's fitted energy, Ti's fitted energy and O₂'s fitted energy.", "Our list of phases has no other structure of this formula, so none was compared.", "The moments on uranium are the spins alone, without the orbital moment, which opposes the spin and is usually as large or larger. The real moments on uranium, and their order, may be quite different, or they may vanish.", "Uranium has no stable isotope, so this crystal is radioactive.", "The formation energy isn't corrected for spin–orbit coupling.", "In our tests on UO₂, CeO₂ and CeF₃, the gap in r²SCAN+U was about 1 to 3 eV too narrow (against the measured gaps in Chen and Kaltsoyannis, J. Phys. Chem. C 126, 11426, 2022; Lukens et al., Chemical Science, 2023; and Itoh et al., Journal of Luminescence, 2009).", "With spin–orbit coupling a gap in r²SCAN+U is usually too narrow, so it needn't be nearer the real one than the gap without.", "r²SCAN+U can choose the wrong magnetic order, or give one to a crystal that really has none."], "caution": "Some of these results are doubtful; see the notes after them.", "structure": {"cell": {"a": 7.436, "b": 9.794, "c": 7.978, "beta": 114.96}, "sites": [["K", "4e", 0, 0.3323, 0.25], ["U", "4a", 0, 0, 0], ["Ti", "4e", 0, 0.6867, 0.25], ["O", "4e", 0, 0.0661, 0.25], ["O", "8f", 0.09, 0.2041, 0.6145], ["O", "8f", 0.1945, 0.4275, 0.9002]], "relaxed_in": "r²SCAN+U (U = 1 eV on uranium and 1.4 eV on Ti)", "before_relaxation": {"source": "a calculated one from the Alexandria database", "space_group": "C2/c", "cell": {"a": 7.536, "b": 9.847, "c": 8.053, "beta": 115.25}, "sites": [["K", "4e", 0, 0.3314, 0.25], ["U", "4a", 0, 0, 0], ["Ti", "4e", 0, 0.6865, 0.25], ["O", "4e", 0, 0.0635, 0.25], ["O", "8f", 0.0853, 0.2046, 0.6112], ["O", "8f", 0.1961, 0.4281, 0.8959]]}}, "values": {"formation_energy_eV_per_atom": -3.194, "energy_above_hull_meV_per_atom": 34, "band_gap_eV": 2.5, "gap_is_direct": true, "least_direct_gap_eV": 2.5, "density_g_per_cm3": 5.11, "volume_Å3_per_atom": 16.46, "magnetic_order": "antiferromagnetic", "kind_of_order_is_decided_in_this_method": true, "net_moment_μB_per_formula_unit": 0.0, "band_gap_with_spin_orbit_eV": 2.2, "dimensions_of_bonding": 3, "is_polar": false, "nearest_neighbours_Å": {"Ti–O": 1.82, "U–O": 2.1, "K–O": 2.61}, "neighbours": {"K": "7 O at 2.61 to 2.97 Å", "U": "6 O (2 at 2.10 and 4 at 2.18 Å) [UO₆ octahedron, angles 87 to 93°]", "Ti": "4 O (2 at 1.82 and 2 at 1.84 Å) [TiO₄ tetrahedron, angles 104 to 111°]", "O1": "2 U at 2.10 Å (144° apart) and 1 K at 2.61 Å", "O2": "1 Ti at 1.84 Å, 1 U at 2.18 Å and 2 K at 2.79 and 2.97 Å", "O3": "1 Ti at 1.82 Å, 1 U at 2.18 Å and 1 K at 2.76 Å"}, "shortest_distances_of_other_pairs_Å": {"K–Ti": 3.47, "U–Ti": 3.66, "K–U": 3.77, "U–U": 3.99}, "lowest_mixture_of_other_formulas": [{"formula": "K2Ti6O13", "space_group": "C2/m", "share_of_atoms": 0.438, "formation_energy_eV_per_atom": -3.176, "structure_is_from": "the Materials Project"}, {"formula": "K2U4O11", "space_group": "R-3c", "share_of_atoms": 0.354, "formation_energy_eV_per_atom": -3.32, "structure_is_by_analogy": true}, {"formula": "KUO3", "space_group": "Pm-3m", "share_of_atoms": 0.208, "formation_energy_eV_per_atom": -3.177, "structure_is_from": "the Materials Project"}], "energy_above_that_mixture_meV_per_atom": 34}, "notes_on_the_results": {"notes": ["Through its 6 O, U shares corners with 2 U (U–O–U 144°) and 4 Ti. Through its 4 O, Ti shares corners with 4 U. That count leaves out K.", "Occupations of the f and d shells' natural orbitals, out of 1 for each spin, with U = 1.4 eV on Ti and 1 eV on uranium: U, majority 1.00, 0.26, 0.21, 0.19, 0.08 × 2, 0.07 and minority 0.19, 0.16, 0.15, 0.08 × 2, 0.07, 0.00; Ti, 0.26, 0.25, 0.24, 0.19, 0.18 in both spins. These 5f orbitals are found without spin–orbit coupling, which would mix them, so the real states are combinations of them.", "The electrons with a U may settle in several states, and this is the lowest that a search found in this cell.", "The band gap is direct, at Γ. The valence bands are as high at the zone-boundary point k = (0.5, 0.5, 0), to within 0.01 eV. Here k is in the reciprocal axes of the conventional cell."]}, "run_times": {"relaxation_and_ground_state": ["The learned potential PET-OMat, first guess at the structure, which DFT may not use (16 atoms): 11 s on 4 vCPUs (AMD EPYC).", "r²SCAN+U single point, 14 runs: from 17 s (16 atoms, 24 k-points, light settings) to 81 s (32 atoms, 12 k-points, spin-polarised, light settings) on 4 vCPUs (Intel Xeon), summing to 11 min.", "r²SCAN+U single point, 4 runs (spin-polarised): from 33 s (32 atoms, 18 k-points, light settings) to 53 s (16 atoms, 180 k-points) on 16 vCPUs (Intel Xeon), summing to 2.8 min.", "r²SCAN+U search for the lowest filling of the orbitals, 2 runs (16 atoms, 12 k-points, spin-polarised, light settings): 31 s to 2.5 min each on 4 vCPUs (Intel Xeon).", "r²SCAN+U relaxation (16 atoms, 36 k-points, spin-polarised, 6 steps): 70 s on 16 vCPUs (Intel Xeon).", "r²SCAN+U single point with band energies, 3 runs (16 atoms, spin-polarised): from 28 s (24 k-points, bands at 16 k-points) to 1.9 min (180 k-points, bands at 179 k-points) on 16 vCPUs (Intel Xeon), summing to 3.6 min.", "r²SCAN+U+SOC single point with band energies, 2 runs (16 atoms, 24 k-points): 2.0 min (bands at 16 k-points) and 3.0 min (with a search for the band edges over many further k-points) on 16 vCPUs.", "Together these used 4.3 vCPU-hours."]}}